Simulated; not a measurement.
{"formula": "In0.875Mo0.125N", "space_group": "P6_3mc", "property": "random alloy", "of": {"alloy": "In1-xMoxN", "x": 0.125}, "method": {"name": "r²SCAN on a special quasirandom cell of 64 atoms, at 0 K and without the entropy of mixing", "program": "The DFT code, and icet 4.0 for the arrangement", "known_error": "We have no test on such alloys, and in our tests on eight alloys of two metals, the mixing energy missed the measured or fitted one by 17 meV per atom on average, and by 48 in Cu–Au."}, "notes": ["In our tests on metals, r²SCAN made strong magnets' moments 14% too large on average, and gave moments to many that have no magnetic order, which can also shift a mixing energy.", "Without a U, r²SCAN's gap in a compound with moments on an open d shell can be several times too narrow, or missing.", "The cell holds only 4 Mo atoms, so it is a rough stand-in for a random alloy.", "The distances are means over each shared site's 4 nearest atoms.", "The formation energy is relative to tetragonal In, bcc Mo and N₂ molecules.", "Our list of phases has no other structure of this formula, so none was compared."], "caution": "Some of these results are doubtful; see the notes after them.", "values": {"mixing_energy_meV_per_atom": 77.7, "interaction_parameter_eV_per_shared_site": 1.42, "formation_energy_eV_per_atom": -0.037, "net_spin_moment_μB_per_atom": 0.14, "mean_sizes_of_spin_moments_in_atomic_spheres_μB": {"Mo": 1.05}, "density_g_per_cm3": 6.77, "volume_Å3_per_atom": 15.5, "volume_above_vegards_law_percent": 2.6, "mean_nearest_neighbour_distances_Å": {"In–N": 2.18, "Mo–N": 2.02}}, "structure": {"cell": {"a": 3.539, "c": 5.719}, "sites": [[{"In": 0.875, "Mo": 0.125}, "2b", "1/3", "2/3", 0], ["N", "2b", "1/3", "2/3", 0.3791]], "relaxed_in": "r²SCAN", "starting_structure": "one between the relaxed InN and MoN, both begun in the structure of InN, which is a measured one from the Crystallography Open Database"}, "ground_state": {"method": "r²SCAN", "program": "dft", "energy_above_hull_meV_per_atom": 129}, "notes_on_the_results": {"notes": ["The cell has no gap in r²SCAN, so HSE06 wasn't run.", "MoN keeps this space group, but differs much from InN in its atoms' places or its cell's shape, and the mixing energy and Vegard's law are taken from that form.", "Among measured and predicted phases the hull is of InN (P6_3mc), Mo5N6 (P6_3/mcm) and In, and lies 51 meV per atom below those end members.", "The mixing energy takes the end members on their usual meshes, and would be 77.5 meV per atom with them on the cell's own k-points. In our tests on small cells of metals, the k-points left errors of up to 4 meV per atom in the mixing energy.", "Neither end member was found to have moments, and the cell was started with parallel spins on Mo. Another cell, which was started without spin, gave a mixing energy of 78.9 meV per atom, at x = 0.125. No other start was tried, so a lower state may exist.", "The structure is the supercell's average, in InN's symmetry, and the atoms lie up to 0.26 Å from its sites. A learned potential took the relaxation's first steps, and DFT finished it."]}, "run_times": {"this_property": ["r²SCAN single point, 13 runs: from 3 s (4 atoms, 600 k-points, light settings) to 17 s (8 atoms, 432 k-points, spin-polarised, light settings) on 4 vCPUs (AMD EPYC), summing to 1.8 min.", "r²SCAN single point, 4 runs: from 15 s (4 atoms, 2,880 k-points) to 14 min (64 atoms, 180 k-points, spin-polarised) on 16 vCPUs (AMD EPYC), summing to 20 min.", "r²SCAN relaxation, 6 runs (4 atoms): from 6 s (405 k-points, 5 steps) to 19 s (864 k-points, spin-polarised, 9 steps) on 4 vCPUs (AMD EPYC), summing to 79 s.", "r²SCAN relaxation, 4 runs: from 8 s (4 atoms, 4,332 k-points, 3 steps) to 4.7 min (64 atoms, 48 k-points, spin-polarised, 5 steps) on 16 vCPUs (AMD EPYC), summing to 8.2 min.", "r²SCAN single point with band energies, 3 runs (4 atoms): from 3 s (847 k-points, bands at 3 k-points) to 8 s (1,183 k-points, bands at 330 k-points) on 4 vCPUs (AMD EPYC), summing to 17 s.", "The learned potential PET-MAD, first guess at the structure, which DFT may not use (4 atoms): 13 s on 4 vCPUs (AMD EPYC).", "The learned potential PET-OMat, relaxations of the shaken end members, with the choice of their supercell (64 atoms): 37 s on 4 vCPUs (AMD EPYC).", "icet and the learned potential PET-OMat, search for a special quasirandom structure, and its relaxation to start DFT from (64 atoms): 35 s on 4 vCPUs (Intel Xeon).", "r²SCAN relaxation, unconverged, 5 runs (64 atoms, 48 k-points): from 3.9 min (6 steps) to 13 min (spin-polarised, 6 steps) on 16 vCPUs (AMD EPYC), summing to 41 min.", "Together these used 19 vCPU-hours.", "Its runs, timed or not, include those on its pure end members."]}}